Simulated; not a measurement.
{"fragment": "Al(dmap)I2", "formula": "AlC5H12NOI2", "abbreviations": {"dmap": "1-dimethylamino-2-propoxide, C5H12NO"}, "face": "η₂-CuAl(001)", "about": "Part of a network of reactions for the thermal atomic layer deposition of CuAl on itself. The slab was cut from the crystal at rev-vdW-DF2's lattice (a = 12.064, b = 4.085, c = 6.914 Å), and is 11.3 Å thick, with its lowest 70% of atoms held and Al and Cu outermost. That cell is monoclinic, with β = 124.9°. In rev-vdW-DF2 it had the lowest surface energy of 43 endings of 6 low-index faces that aren't polar, each in its smallest cell, at chemical potentials midway between those of the film's equilibria with its two neighbouring solids. In rev-vdW-DF2's tests of this slab with Cl, CO and an adatom, a finer k-mesh than the energies' moved an energy of adsorption by up to 0.02 eV (1.6%), a wider cell (where the site was the same) by 0.01 eV (1.1%), and more held layers by 0.05 eV (3.6%), where the percentages are of those energies' mean size. The film is taken to be this form of the crystal, though it may grow in another, or be amorphous.", "method": "Plane-wave PAW DFT. rev-vdW-DF2 made the structures and vibrations, from starts that learned potentials proposed, and r²SCAN+rVV10, optB88-vdW and RPBE are single points on those structures. optB88-vdW is close kin to rev-vdW-DF2, so their agreement shows little, and RPBE has no dispersion, so it binds large fragments too weakly. A star marks what is adsorbed. Each fragment is alone in its cell on a clean face, where a film that grows is crowded and rough. Energies are electronic, with no zero-point energy unless they say so. The slab is Al72Cu66, with its lowest 96 atoms held, in a cell of 1.48 nm² by 27.5 Å, with a dipole correction. Its k-mesh is 2×2 shifted for structures and 3×3 shifted for energies, which are extrapolated from a Gaussian smearing of 0.2 eV. Each energy had a search for lower electronic states. rev-vdW-DF2's also tested for a magnet, and the other methods have spin only where it found one. Free molecules and solids were relaxed in rev-vdW-DF2 too, in cells and meshes of their own, and each method has one cutoff for them and the slab. Atoms count as bonded within 1.22 times the sum of their covalent radii plus 0.1 Å, and hollows of different stacking aren't told apart. Wavenumbers are with the slab held still, so by the reduced mass the stretch of a bond to one of its atoms is too low, by up to about half where that atom is much the lighter.", "search": "The learned potential PET-MAD relaxed 112 starts, which were made by docking it at random sites. It then tried 96 changes to the lowest. Another learned potential relaxed 144 more starts. DFT relaxed 7 of the proposed structures. Its state came from none of those searches' starts, but from a second search or a saddle's descent.", "known_errors": ["Against 9 binding energies of H, O and small molecules on Ru, Rh and Ir, derived from measurements, the mean absolute error was 0.33 eV (29% of the mean size) in rev-vdW-DF2, 0.49 (43%) in r²SCAN+rVV10, 0.33 (29%) in optB88-vdW and 0.29 (25%) in RPBE. In rev-vdW-DF2, all of them were too strong. RPBE's error is mostly that of NH₃ and two alkanes, which it binds too weakly or not at all. In rev-vdW-DF2, 7 differences between them of over 0.2 eV (0.61 on average) were 25% off, and 100% had the right sign. So rev-vdW-DF2 missed our pass mark (0.2 eV and 25%, with differences under 50% off and 85% right in sign). Trends between faces are barely tested. No measured case had a halogen, a precursor or a large ligand, or was on Mo or a compound.", "In all 26 whole reactions that were checked against tabulated enthalpies (of metal halides, carbonyls and RuO₄), all four methods put the way from the gaseous precursor to the film too far uphill, by a mean 1.6 to 1.9 eV a molecule (47% to 57% of the mean size). Their spread doesn't show this error, and how it's shared among the steps is unknown.", "A random 75 early fragments were searched again, about three times as hard and from another seed. In rev-vdW-DF2 that found a state over 0.1 eV lower (3% of a mean formation energy) in 6 of them, by at most 0.8 eV. The larger ones among them had had about 50 to 65 starts on PET-MAD, where later ones have 112."], "first_starts_that_became_something_else_on_PET-MAD": {"Al(dmap)I* + I*": 89}, "adsorption_energy_eV": {"reaction": "Al(dmap)I2(g) → Al(dmap)I2*", "rev-vdW-DF2": -2.41, "r²SCAN+rVV10": -2.58, "optB88-vdW": -2.56, "RPBE": -0.72, "range": "1.86 eV, 90% of their mean size (0.17 eV without RPBE)", "signs": "agree"}, "formation_energy_eV": {"reaction": "Al(solid) + 5 CH4(g) + H2O(g) + NH3(g) + 2 HI(g) → Al(dmap)I2* + 7.5 H2(g)", "rev-vdW-DF2": -1.63, "r²SCAN+rVV10": -1.47, "optB88-vdW": -2.12, "RPBE": 1.65, "range": "3.77 eV, 220% of their mean size (0.65 eV without RPBE)", "signs": "differ, but only by RPBE's"}, "desorption": {"about": "Whole, by detailed balance with an ideal gas, assuming that every collision sticks with no barrier, on 15 sites a nm². It may react sooner. The adsorbate's atoms vibrate harmonically on a rigid slab, with imaginary modes and those under 50 cm⁻¹ raised to that, which understates the entropy of what is loosely bound.", "°C": [200, 300, 400], "rev-vdW-DF2_zero_point_change_on_adsorbing_eV": 0.01, "free_energy_of_adsorption_at_10_Pa_eV": {"rev-vdW-DF2": [-0.89, -0.58, -0.28], "r²SCAN+rVV10": [-1.06, -0.75, -0.45], "optB88-vdW": [-1.04, -0.73, -0.43]}, "log10_rate_constant_per_s": {"rev-vdW-DF2": [-5.8, -1.5, 1.5], "r²SCAN+rVV10": [-7.7, -3.0, 0.2], "optB88-vdW": [-7.5, -2.9, 0.3], "range": [1.9, 1.5, 1.3]}, "unbound_at_this_structure_or_too_weakly_bound_for_a_rate_in": ["RPBE"]}, "in_rev-vdW-DF2": {"bonded": "Al to 2 Al and 1 Cu; O to 1 Al; N to 1 Al; I to 1 Al", "bonds_to_the_slab_Å": {"Al1–Cu(s)": [2.35], "Al1–Al(s)": [2.84, 3.16], "O8–Al(s)": [1.92], "N12–Al(s)": [2.19], "I22–Al(s)": [2.81]}, "own_bonds_Å": {"C2–C6": 1.52, "Al1–O8": 1.86, "C6–O8": 1.46, "C6–C9": 1.53, "C9–N12": 1.5, "N12–C13": 1.49, "N12–C17": 1.49, "Al1–I21": 2.55, "Al1–I22": 2.75}, "bader_charge_e": -0.6, "bader_charges_e": {"Al1": 1.94, "C2": 0.01, "C6": 0.44, "O8": -1.45, "C9": 0.27, "N12": -1.1, "C13": 0.28, "C17": 0.27, "I21": -0.74, "I22": -0.75}, "work_function_eV": {"clean": 4.1, "with_it": 3.81}, "d_band_centre_of_the_bonded_atoms_when_clean_eV": -3.42, "largest_move_of_a_slab_atom_Å": 0.42, "wavenumbers_cm-1": "18 26 36 49 71 82 86 94 121 156 162 194 220 233 238 254 271 292 299 326 362 390 426 454 495 555 561 818 846 908 910 976 995 1030 1072 1090 1120 1137 1167 1212 1268 1308 1336 1363 1371 1385 1412 1416 1422 1433 1438 1442 1452 1453 2866 2902 2910 2922 2953 2956 2983 3006 3009 3020 3037 3046", "poses_and_their_eV_above_it_on_the_structures_mesh": [["Al to 2 Al and 1 Cu; O to 1 Al; N to 1 Al; I to 1 Al", 0.0], ["Al to 2 Al; O to 1 Al; N to 1 Al; I to 1 Al", 0.05], ["Al to 2 Al and 1 Cu; O to 1 Al; N to 1 Al; I to 1 Al", 0.22], ["Al to 2 Al and 1 Cu; O to 1 Al; N to 1 Al; I to 1 Al", 0.23], ["Al to 1 Al and 1 Cu; O to 1 Al; N to 1 Al; I to 1 Al", 0.44], ["Al to 3 Al and 2 Cu; O to 1 Al; N to 1 Al; I to 1 Al", 0.53]], "structure_Å": "Al1 0.00 0.00 2.19; C2 -2.73 0.41 4.12; H3 -2.52 -0.66 4.06; H4 -1.93 0.90 4.70; H5 -3.68 0.55 4.67; C6 -2.85 1.05 2.75; H7 -3.61 0.51 2.15; O8 -1.61 0.91 1.99; C9 -3.23 2.53 2.83; H10 -3.14 2.88 3.88; H11 -2.54 3.13 2.22; N12 -4.62 2.84 2.36; C13 -4.86 4.27 2.68; H14 -4.13 4.90 2.16; H15 -4.77 4.43 3.77; H16 -5.87 4.55 2.35; C17 -5.62 2.05 3.13; H18 -5.48 2.22 4.21; H19 -5.52 0.98 2.90; H20 -6.62 2.37 2.83; I21 1.30 0.95 4.17; I22 -0.73 -2.57 2.83; Cu(s) 0.70 0.00 -0.06; Al(s) -0.04 -2.39 0.11; Al(s) -1.39 1.44 0.17; Al(s) -4.92 2.48 0.23"}, "doubts": ["Some of these results are doubtful; see the notes after them."], "notes_on_the_results": {"doubts": ["In DFT 1 of its 7 starts didn't stay whole, and the lowest of those became Al(dmap)I* + I*, so this minimum may be a high and short-lived one, whose energy is no guide to how strongly the face binds it."]}, "run_times": ["a search for a fragment's poses with the learned potential PET-MAD (160 atoms): 2,255 s on 16 vCPUs (Intel Xeon).", "relaxations with a learned potential, and not DFT (160 atoms): 40 s on one shared H100.", "rev-vdW-DF2 relaxation of a slab, 8 runs (138 to 160 atoms): 83 to 346 s each on 16 vCPUs (AMD EPYC, Intel Xeon).", "rev-vdW-DF2 single point on a slab, with a search for lower electronic states, 3 runs (138 to 160 atoms): 97 to 872 s each on 16 vCPUs (AMD EPYC, Intel Xeon).", "r²SCAN+rVV10 single point on a slab, with a search for lower electronic states, 2 runs (138 to 160 atoms): 416 to 512 s each on 16 vCPUs (AMD EPYC, Intel Xeon).", "optB88-vdW single point on a slab, with a search for lower electronic states, 2 runs (138 to 160 atoms): 165 to 191 s each on 16 vCPUs (Intel Xeon).", "RPBE single point on a slab, with a search for lower electronic states, 2 runs (138 to 160 atoms): 74 to 135 s each on 16 vCPUs (AMD EPYC).", "a run of the DFT code that needed more memory (160 atoms): 1,033 s on 16 vCPUs (Intel Xeon).", "rev-vdW-DF2 single point on a slab, with a search for lower electronic states (160 atoms): 351 s on 32 vCPUs (AMD EPYC).", "rev-vdW-DF2 force constants of an adsorbate by finite differences in the DFT code, 4 runs (160 atoms): 1,494 to 2,896 s each on 16 vCPUs (AMD EPYC, Intel Xeon)."]}